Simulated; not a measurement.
{"series": "decomposition of an adsorbed fragment, as the crystal changes (reaction: SiCl₃* → SiCl₂* + Cl*; face: (001)-2×1; cover of the other sites: none; other atom's group: Cl; strain: that of growth on Si; at the two atoms of one dimer (Si–SiCl₃ and Si–Cl))", "what_changes": "the crystal", "about": "These values are gathered from the members' own records, and the series may have further members that aren't given here. A pair of members is compared in the methods that have both. The methods disagree on it if two put it in opposite orders, each by more than any stated margin, and it's otherwise too close to tell if one is within that margin. Signs are counted likewise. A percentage is null where the mean size is within the margin. Agreement between methods doesn't show that they're right.", "quantities": [{"quantity": "the barrier from the lowest earlier minimum on the surface to the saddle, in eV", "methods_and_checks": ["Plane-wave PAW DFT on slabs in the DFT code, with no zero-point terms. A learned potential proposed the structures, r²SCAN+rVV10 converged them, and any other method is a single point on those. This sort of step missed our check against measurements. Against a barrier that we estimated from the measured lifetime of SiH₃ on Si(001) and an assumed prefactor, with zero-point terms added and the lowest of our mechanisms, r²SCAN+rVV10 was 0.34 eV too low (36% of its size). On the same structures the error was 0.34 eV (37%) in HSE06-D3(BJ), 0.53 eV (56%) in rev-vdW-DF2, 0.40 eV (43%) in RPBE. RPBE has no dispersion term, so can put a state that dispersion binds, as it does a large adsorbed molecule, far too high. The methods' agreement is therefore also counted without it."], "members": [{"member": "Si", "note": "Its own record lists a doubt. ", "r²SCAN+rVV10": 0.89, "HSE06-D3(BJ)": 0.92, "rev-vdW-DF2": 0.78, "RPBE": 0.87}, {"member": "Si₀.₅Ge₀.₅", "note": "Its own record lists a doubt.", "r²SCAN+rVV10": 0.77, "HSE06-D3(BJ)": 0.76, "rev-vdW-DF2": 0.69, "RPBE": 0.75}], "agreement": {"margin": 0.03, "all methods but RPBE": {"on_each_member's_sign": {"agree": 2, "disagree": 0}, "on_each_pair's_order": {"agree": 1, "disagree": 0}}, "all methods": {"on_each_member's_sign": {"agree": 2, "disagree": 0}, "on_each_pair's_order": {"agree": 1, "disagree": 0}}, "HSE06-D3(BJ) against r²SCAN+rVV10": {"on_each_member's_sign": {"agree": 2, "disagree": 0}, "on_each_pair's_order": {"agree": 1, "disagree": 0}, "mean_difference": 0.01, "mean_absolute_difference_as_percent_of_the_mean_size": 2.4, "mean_absolute_difference_in_changes_between_members_as_percent_of_their_mean_size": 33.3}, "rev-vdW-DF2 against r²SCAN+rVV10": {"on_each_member's_sign": {"agree": 2, "disagree": 0}, "on_each_pair's_order": {"agree": 1, "disagree": 0}, "mean_difference": -0.095, "mean_absolute_difference_as_percent_of_the_mean_size": 11.4, "mean_absolute_difference_in_changes_between_members_as_percent_of_their_mean_size": 25.0}, "RPBE against r²SCAN+rVV10": {"on_each_member's_sign": {"agree": 2, "disagree": 0}, "on_each_pair's_order": {"agree": 1, "disagree": 0}, "mean_difference": -0.02, "mean_absolute_difference_as_percent_of_the_mean_size": 2.4, "mean_absolute_difference_in_changes_between_members_as_percent_of_their_mean_size": 0.0}}}, {"quantity": "the largest rise on the whole way from the reactants to the products, any desorption included, in eV", "methods_and_checks": ["Plane-wave PAW DFT on slabs in the DFT code, with no zero-point terms. A learned potential proposed the structures, r²SCAN+rVV10 converged them, and any other method is a single point on those. This sort of step missed our check against measurements. Against a barrier that we estimated from the measured lifetime of SiH₃ on Si(001) and an assumed prefactor, with zero-point terms added and the lowest of our mechanisms, r²SCAN+rVV10 was 0.34 eV too low (36% of its size). On the same structures the error was 0.34 eV (37%) in HSE06-D3(BJ), 0.53 eV (56%) in rev-vdW-DF2, 0.40 eV (43%) in RPBE. RPBE has no dispersion term, so can put a state that dispersion binds, as it does a large adsorbed molecule, far too high. The methods' agreement is therefore also counted without it."], "members": [{"member": "Si", "note": "Its own record lists a doubt. ", "r²SCAN+rVV10": 0.89, "HSE06-D3(BJ)": 0.92, "rev-vdW-DF2": 0.78, "RPBE": 0.87}, {"member": "Si₀.₅Ge₀.₅", "note": "Its own record lists a doubt.", "r²SCAN+rVV10": 0.77, "HSE06-D3(BJ)": 0.76, "rev-vdW-DF2": 0.69, "RPBE": 0.75}], "agreement": {"margin": 0.03, "all methods but RPBE": {"on_each_member's_sign": {"agree": 2, "disagree": 0}, "on_each_pair's_order": {"agree": 1, "disagree": 0}}, "all methods": {"on_each_member's_sign": {"agree": 2, "disagree": 0}, "on_each_pair's_order": {"agree": 1, "disagree": 0}}, "HSE06-D3(BJ) against r²SCAN+rVV10": {"on_each_member's_sign": {"agree": 2, "disagree": 0}, "on_each_pair's_order": {"agree": 1, "disagree": 0}, "mean_difference": 0.01, "mean_absolute_difference_as_percent_of_the_mean_size": 2.4, "mean_absolute_difference_in_changes_between_members_as_percent_of_their_mean_size": 33.3}, "rev-vdW-DF2 against r²SCAN+rVV10": {"on_each_member's_sign": {"agree": 2, "disagree": 0}, "on_each_pair's_order": {"agree": 1, "disagree": 0}, "mean_difference": -0.095, "mean_absolute_difference_as_percent_of_the_mean_size": 11.4, "mean_absolute_difference_in_changes_between_members_as_percent_of_their_mean_size": 25.0}, "RPBE against r²SCAN+rVV10": {"on_each_member's_sign": {"agree": 2, "disagree": 0}, "on_each_pair's_order": {"agree": 1, "disagree": 0}, "mean_difference": -0.02, "mean_absolute_difference_as_percent_of_the_mean_size": 2.4, "mean_absolute_difference_in_changes_between_members_as_percent_of_their_mean_size": 0.0}}}, {"quantity": "the reaction energy, in eV", "methods_and_checks": ["Plane-wave PAW DFT on slabs in the DFT code, with no zero-point terms. A learned potential proposed the structures, r²SCAN+rVV10 converged them, and any other method is a single point on those. This sort of step missed our check against measurements. Against a barrier that we estimated from the measured lifetime of SiH₃ on Si(001) and an assumed prefactor, with zero-point terms added and the lowest of our mechanisms, r²SCAN+rVV10 was 0.34 eV too low (36% of its size). On the same structures the error was 0.34 eV (37%) in HSE06-D3(BJ), 0.53 eV (56%) in rev-vdW-DF2, 0.40 eV (43%) in RPBE. RPBE has no dispersion term, so can put a state that dispersion binds, as it does a large adsorbed molecule, far too high. The methods' agreement is therefore also counted without it."], "members": [{"member": "Si", "note": "Its own record lists a doubt.", "r²SCAN+rVV10": -0.76, "HSE06-D3(BJ)": -0.73, "rev-vdW-DF2": -0.68, "RPBE": -0.6}, {"member": "Si₀.₅Ge₀.₅", "note": "Its own record lists a doubt.", "r²SCAN+rVV10": -0.52, "HSE06-D3(BJ)": -0.47, "rev-vdW-DF2": -0.42, "RPBE": -0.42}], "agreement": {"margin": 0.03, "all methods but RPBE": {"on_each_member's_sign": {"agree": 2, "disagree": 0}, "on_each_pair's_order": {"agree": 1, "disagree": 0}}, "all methods": {"on_each_member's_sign": {"agree": 2, "disagree": 0}, "on_each_pair's_order": {"agree": 1, "disagree": 0}}, "HSE06-D3(BJ) against r²SCAN+rVV10": {"on_each_member's_sign": {"agree": 2, "disagree": 0}, "on_each_pair's_order": {"agree": 1, "disagree": 0}, "mean_difference": 0.04, "mean_absolute_difference_as_percent_of_the_mean_size": 6.3, "mean_absolute_difference_in_changes_between_members_as_percent_of_their_mean_size": 8.3}, "rev-vdW-DF2 against r²SCAN+rVV10": {"on_each_member's_sign": {"agree": 2, "disagree": 0}, "on_each_pair's_order": {"agree": 1, "disagree": 0}, "mean_difference": 0.09, "mean_absolute_difference_as_percent_of_the_mean_size": 14.1, "mean_absolute_difference_in_changes_between_members_as_percent_of_their_mean_size": 8.3}, "RPBE against r²SCAN+rVV10": {"on_each_member's_sign": {"agree": 2, "disagree": 0}, "on_each_pair's_order": {"agree": 1, "disagree": 0}, "mean_difference": 0.13, "mean_absolute_difference_as_percent_of_the_mean_size": 20.3, "mean_absolute_difference_in_changes_between_members_as_percent_of_their_mean_size": 25.0}}}]}